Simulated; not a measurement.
{"formula": "C3H10CdCl3N", "space_group": "Pnma", "property": "spin–orbit splittings at the band edges", "method": {"name": "r²SCAN with spin–orbit coupling", "program": "dft", "known_error": "In our tests on 11 semiconductors with no atom heavier than tellurium, r²SCAN's split-off energies were typically 5% under the measured ones (in Carrier and Wei, arXiv:cond-mat/0403409), while its gaps are usually too narrow, and its spin splittings have had only one test against measurement (Sakano et al., arXiv:1205.3005)."}, "notes": ["The bands, and so the gap, were made self-consistent with spin–orbit coupling, with no atom moved.", "The crystal has an inversion, which with time reversal keeps every level twofold, so no band's spins are split.", "The remaining notes are on the crystal's structure and ground state.", "The gap in r²SCAN+rVV10 is typically 20 to 30% too narrow, by our tests."], "structure": {"cell": {"a": 14.145, "b": 6.646, "c": 8.806}, "sites": [["N", "4c", 0.1964, 0.25, 0.4792], ["H", "4c", 0.1643, 0.25, 0.2463], ["H", "4c", 0.2572, 0.25, 0.5451], ["H", "8d", 0.0808, 0.0583, 0.4423], ["H", "8d", 0.1204, 0.0734, 0.6352], ["H", "8d", 0.1875, 0.5644, 0.4974], ["H", "8d", 0.2307, 0.6158, 0.7982], ["Cd", "4a", 0, 0, 0], ["C", "4c", 0.227, 0.25, 0.3177], ["C", "8d", 0.142, 0.0651, 0.5169], ["Cl", "4c", 0.1385, 0.25, 0.9221], ["Cl", "4c", 0.3912, 0.25, 0.6617], ["Cl", "4c", 0.472, 0.25, 0.2762]], "relaxed_in": "r²SCAN+rVV10", "starting_structure": "a calculated one from the Materials Project"}, "values": {"r²SCAN_gap_without_the_coupling_eV": 4.99, "r²SCAN_gap_with_the_coupling_eV": 4.98, "valence_top_at": "Γ", "conduction_bottom_at": "Γ", "valence_spin_splitting_meV": 0, "valence_spin_splitting_coefficient_α_eV_Å": 0, "conduction_spin_splitting_meV": 0, "conduction_spin_splitting_coefficient_α_eV_Å": 0}, "ground_state": {"method": "r²SCAN+rVV10", "program": "dft", "energy_above_hull_meV_per_atom": 73, "magnetic_order": "none"}, "notes_on_the_results": {"notes": ["Without the coupling, neither edge is a threefold level that lies clear of the other bands, so no split-off energy is given."]}, "run_times": {"this_property": ["r²SCAN single point, 2 runs (72 atoms): 9 s (12 k-points) and 16 s (48 k-points) on 16 vCPUs (AMD EPYC).", "r²SCAN single point with band energies, 2 runs (72 atoms, 12 k-points): 21 s (bands at 7 k-points) and 51 s (bands at 80 k-points) on 16 vCPUs.", "r²SCAN+SOC single point with band energies (72 atoms, 12 k-points, with a search for the band edges over many further k-points): 33 s on 16 vCPUs (AMD EPYC).", "Together these used 35 vCPU-minutes."]}}